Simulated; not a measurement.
{"formula": "LaTi2Co2", "space_group": "I4/mmm", "property": "relaxed structure and formation energy", "method": {"name": "r²SCAN", "program": "dft", "known_error": "On alloys and other crystals with few anions or none in our tests, it missed measured formation enthalpies by 0.05 eV per atom and volumes by 1.5% on average. Its competing phases and elements may have used any of our builds. Put on one zero, their energies agreed within 0.13 meV per atom in nine of ten, but about one magnetic run in fifty ended in another state."}, "notes": ["A learned potential took the relaxation's first steps, and DFT finished it. No distortion of lower symmetry was looked for, except any that an order of spins or orbitals brings, so the crystal may be unstable against one.", "The hull is built from a list of measured and predicted phases of these elements, in the same method. Most of those were relaxed by a learned potential and then loosely by DFT, which in a few left the potential's cell as it was.", "In our tests the cohesive energies of 22 transition metals missed by 0.4 eV per atom on average, and a compound carries its elements' errors in proportion.", "The states at the Fermi level are averaged over about 0.1 eV.", "Our list of phases has no other structure of this formula, so none was compared.", "r²SCAN puts the magnetic metals Cr, Fe and Co too low in energy beside many of their compounds, so one that has been made can seem unstable, most of all where that element is among its competing phases. In our tests, the formation energies of CoSb, Co₂P, Zr₂Co, HfCo₂, FeGe, FeSi and Cr₃Si lay about 0.1 to 0.2 eV per atom above measured ones, but those of Pt's alloys with Cr or Fe (CrPt₃, FePt, FePt₃ and Fe₃Pt) lay about as far below."], "structure": {"cell": {"a": 4.191, "c": 10.03}, "sites": [["La", "2a", 0, 0, 0], ["Ti", "4d", 0, 0.5, 0.25], ["Co", "4e", 0, 0, 0.379]], "relaxed_in": "r²SCAN", "before_relaxation": {"source": "a calculated one from the Alexandria database", "space_group": "I4/mmm", "cell": {"a": 4.186, "c": 10.201}, "sites": [["La", "2a", 0, 0, 0], ["Ti", "4d", 0, 0.5, 0.25], ["Co", "4e", 0, 0, 0.378]]}}, "values": {"formation_energy_eV_per_atom": -0.089, "energy_above_hull_meV_per_atom": 238, "cohesive_energy_eV_per_atom": 4.64, "band_gap_eV": 0.0, "states_at_fermi_level_per_eV_per_atom": 0.85, "unenhanced_sommerfeld_coefficient_mJ_per_K2_per_mol_of_atoms": 2.0, "density_g_per_cm3": 6.65, "volume_Å3_per_atom": 17.61, "magnetic_order": "none", "dimensions_of_bonding": 3, "is_polar": false, "nearest_neighbours_Å": {"Co–Co": 2.43, "Ti–Co": 2.46, "La–Co": 3.2}, "neighbours": {"La": "8 Co at 3.20 Å and 8 Ti at 3.27 Å", "Ti": "4 Co at 2.46 Å, 4 Ti at 2.96 Å and 4 La at 3.27 Å [distorted cuboctahedron]", "Co": "1 Co at 2.43 Å, 4 Ti at 2.46 Å and 4 La at 3.20 Å"}, "lowest_mixture_of_other_formulas": [{"formula": "TiCo", "space_group": "Pm-3m", "share_of_atoms": 0.8, "formation_energy_eV_per_atom": -0.408, "structure_is_from": "the Materials Project"}, {"formula": "La", "share_of_atoms": 0.2}], "energy_above_that_mixture_meV_per_atom": 238}, "notes_on_the_results": {"notes": ["The formation energy is relative to double hcp La, ω-Ti (lower in r²SCAN than its usual form) and ferromagnetic fcc Co (lower in r²SCAN than its usual form).", "No lower state came from starting with parallel or opposed spins."]}, "run_times": {"relaxation_and_ground_state": ["The learned potential PET-OMat, first guess at the structure, which DFT may not use (5 atoms): 9 s on 4 vCPUs (Intel Xeon).", "r²SCAN single point, 18 runs: from 3 s (5 atoms, 392 k-points, light settings) to 31 s (10 atoms, 216 k-points, spin-polarised, light settings) on 4 vCPUs (AMD EPYC), summing to 4.5 min.", "r²SCAN relaxation (5 atoms, 512 k-points, 6 steps): 25 s on 4 vCPUs (AMD EPYC).", "r²SCAN single point with band energies (5 atoms, 512 k-points, bands at 210 k-points): 15 s on 4 vCPUs (AMD EPYC).", "Together these used 21 vCPU-minutes."]}}